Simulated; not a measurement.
{"formula": "KPb2LaSe4", "space_group": "P2/m", "property": "band gap", "method": {"name": "HSE06, without phonons or spin–orbit coupling, but for the values that name the coupling", "program": "dft", "known_error": "In our tests on 56 compounds of Tl, Pb or Bi, HSE06 without spin–orbit coupling missed the measured gap by 0.5 eV on average, and was usually too wide."}, "notes": ["The change that spin–orbit coupling makes to the gap is from HSE06 made self-consistent with it.", "In our tests on 16 gaps under 4 eV, HSE06 with the coupling was 0.2 eV narrower than measured on average, and it can be 1 eV narrower in an ionic crystal.", "Coordinates of k are in the reciprocal axes of the conventional cell."], "structure": {"cell": {"a": 7.6, "b": 4.383, "c": 7.575, "beta": 108.61}, "sites": [["K", "1a", 0, 0, 0], ["Pb", "1e", 0.5, 0.5, 0], ["Pb", "1g", 0.5, 0, 0.5], ["La", "1f", 0, 0.5, 0.5], ["Se", "2m", 0.2455, 0, 0.7376], ["Se", "2n", 0.2539, 0.5, 0.2674]], "relaxed_in": "r²SCAN+rVV10", "starting_structure": "a calculated one from the Alexandria database"}, "values": {"band_gap_eV": 1.85, "gap_type": "direct", "valence_top_at": "zone-boundary point k = (0.5, 0, 0)", "conduction_bottom_at": "zone-boundary point k = (0.5, 0, 0)", "least_direct_gap_eV": 1.85, "band_gap_with_spin_orbit_eV": 1.34, "least_direct_gap_with_spin_orbit_eV": 1.34}, "ground_state": {"method": "r²SCAN+rVV10", "program": "dft", "energy_above_hull_meV_per_atom": 57, "band_gap_eV": 1.6, "band_gap_with_spin_orbit_eV": 1.09, "magnetic_order": "none"}, "run_times": {"this_property": ["HSE06 single point with band energies (8 atoms, 48 k-points, bands at 6 k-points): 38 s on 16 vCPUs (Intel Xeon).", "HSE06 single point (8 atoms, 16 k-points): 9 s on 16 vCPUs (Intel Xeon).", "HSE06+SOC single point (8 atoms, 16 k-points): 86 s on 16 vCPUs (Intel Xeon).", "Together these used 35 vCPU-minutes."]}}